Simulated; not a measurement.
{"step": "cyclo[CH2CH2CH2CH2CH2]* → cyclo[CH2CH2CH2CH2CH]* + H*", "face": "Rh(211)", "about": "Part of a network of reactions for the thermal atomic layer deposition of Rh on itself. The slab was cut from the crystal at rev-vdW-DF2's lattice (a = 3.811 Å), and is 8.4 Å thick, with its lowest 50% of atoms held. It has (111) terraces three atoms wide, between (100) steps. In rev-vdW-DF2's tests of this slab with Cl, CO and an adatom, a finer k-mesh than the energies' moved an energy of adsorption by up to 0.02 eV (1.3%), a wider cell (where the site was the same) by 0.006 eV (0.4%), and more held layers by 0.03 eV (1.7%), where the percentages are of those energies' mean size. The clean slab has no moment in rev-vdW-DF2, but r²SCAN+rVV10 has a magnetic state that is 2 meV an atom lower, which isn't used.", "method": "Plane-wave PAW DFT in our DFT code. rev-vdW-DF2 made the structures and vibrations, from starts that learned potentials proposed, and r²SCAN+rVV10, optB88-vdW and RPBE are single points on those structures. optB88-vdW is close kin to rev-vdW-DF2, so their agreement shows little, and RPBE has no dispersion, so it binds large fragments too weakly. A star marks what is adsorbed. Each fragment is alone in its cell on a clean face, where a film that grows is crowded and rough. Energies are electronic, with no zero-point energy unless they say so. The slab is Rh72, with its lowest 36 atoms held, in a cell of 1.07 nm² by 27.5 Å, with a dipole correction. Its k-mesh is 2×2 shifted for structures and 3×3 for energies, which are extrapolated from a Gaussian smearing of 0.2 eV. Each energy had a search for lower electronic states. rev-vdW-DF2's also tested for a magnet, and the other methods have spin only where it found one. Wavenumbers are with the slab held still, so by the reduced mass the stretch of a bond to one of its atoms is too low, by up to about half where that atom is much the lighter. Reactants and products are each at their lowest found, and apart, from runs that aren't among those timed here. Free molecules and solids were relaxed in rev-vdW-DF2 too, in cells and meshes of their own, and each method has one cutoff for them and the slab. Atoms count as bonded within 1.22 times the sum of their covalent radii plus 0.1 Å, and hollows of different stacking aren't told apart.", "search": "The learned potential PET-MAD began 18 scans and 40 guesses with the bonds half made, and refined the lowest, which it also tried at 24 other places. Another learned potential climbed from 32 copies of the lowest tops. DFT tried 3 of the lowest paths, and a lower one may exist. Moves between sites and conformers are taken to be faster than the step. One calculator jumped between all these structures, which is the likely cause of any warning on its trajectory's energy.", "known_errors": ["Against 15 barriers of small molecules on Ru, Rh, Ir and NiAl, derived from measurements (three are those of functionals that match molecular beams, one of them RPBE), the mean absolute error was 0.41 eV (46% of the mean size) in rev-vdW-DF2, 0.50 (55%) in r²SCAN+rVV10, 0.35 (39%) in optB88-vdW and 0.16 (18%) in RPBE. On average rev-vdW-DF2 put the 7 from the gas 0.56 eV (77%) too low, the 5 splittings on the surface 0.29 eV (31%) too low and the 3 recombinations 0.28 eV (22%) too high. In rev-vdW-DF2, 29 differences between them of over 0.2 eV (0.87 on average) were 58% off, and 86% had the right sign. So rev-vdW-DF2 missed our pass mark (0.2 eV and 25%, with differences under 50% off and 85% right in sign). RPBE met it. Trends between faces are barely tested. No measured case had a halogen, a precursor or a large ligand, or was on Mo or a silicide.", "A random 162 steps were searched again on PET-MAD alone, about three times as hard and from another seed. In rev-vdW-DF2 its top was over 0.1 eV lower (about 14% of a typical barrier) in 24, and that much higher in 11. Only 10 of the lower ones were converged saddles that lead to the products, and those were at most 0.5 eV lower.", "As a test of the program alone, VASP made r²SCAN+rVV10 single points on the same structures for 1099 steps of smaller fragments without spin. Its barriers differed from our DFT code's by a mean 0.004 eV (0.6% of their mean size), and by at most 0.03."], "outcome": "The top is a saddle that was converged on DFT's forces, with a negative curvature along its mode. DFT relaxations from its two sides gave the structures before and after it. Those could stop at 0.05 eV/Å, so either may be a shelf and no true minimum.", "top_above_the_reactants_eV": {"rev-vdW-DF2": 0.33, "r²SCAN+rVV10": 0.26, "optB88-vdW": 0.47, "RPBE": 0.61, "range": "0.35 eV, 84% of their mean size (0.21 eV without RPBE)"}, "top_above_the_free_molecule_eV": {"rev-vdW-DF2": -0.37, "r²SCAN+rVV10": -0.63, "optB88-vdW": -0.31, "RPBE": 0.87, "range": "1.50 eV, 275% of their mean size (0.32 eV without RPBE)", "signs": "differ, but only by RPBE's"}, "reaction_energy_eV": {"rev-vdW-DF2": -0.42, "r²SCAN+rVV10": -0.57, "optB88-vdW": -0.25, "RPBE": -0.09, "range": "0.48 eV, 144% of their mean size (0.32 eV without RPBE)", "signs": "agree"}, "rates": {"about": "By transition-state theory, at kT/h over the highest in free energy of the top and the two sides, with no tunnelling, diffusion or count of equivalent paths. Where two fragments meet, a constant is per site, and is to be multiplied by both coverages. The adsorbate's atoms vibrate harmonically on a rigid slab, with imaginary modes and those under 50 cm⁻¹ raised to that, which understates the entropy of what is loosely bound.", "°C": [200, 300, 400], "forward": {"rev-vdW-DF2_zero_point_change_to_the_top_eV": -0.14, "rev-vdW-DF2_prefactor_over_the_top_at_300_°C_per_s": "9.7e+11", "log10_rate_constant_per_s": {"rev-vdW-DF2": [10.0, 10.4, 10.6], "r²SCAN+rVV10": [10.7, 11.0, 11.2], "optB88-vdW": [8.4, 9.1, 9.5], "RPBE": [6.9, 7.8, 8.5], "range": [3.8, 3.2, 2.7], "range_without_RPBE": [2.3, 1.9, 1.7]}}, "backward": {"rev-vdW-DF2_zero_point_change_to_the_top_eV": 0.02, "rev-vdW-DF2_prefactor_over_the_top_at_300_°C_per_s": "6.2e+12", "log10_rate_constant_per_s": {"rev-vdW-DF2": [4.6, 6.0, 7.1], "r²SCAN+rVV10": [3.7, 5.3, 6.4], "optB88-vdW": [4.8, 6.2, 7.2], "RPBE": [5.1, 6.4, 7.4], "range": [1.4, 1.1, 1.0], "range_without_RPBE": [1.1, 0.9, 0.8]}}, "from_the_gas": {"about": "Of an ideal gas that is trapped at every collision, and then either leaves or takes this step, on 15 sites a nm².", "collisions_per_site_and_s_at_10_Pa": [9600.0, 8800.0, 8100.0], "log10_chance_per_collision": {"rev-vdW-DF2": [0.0, -0.2, -0.5], "r²SCAN+rVV10": [0.0, 0.0, 0.0], "optB88-vdW": [-0.1, -0.5, -0.9], "RPBE": [-12.1, -10.7, -9.6], "range": [12.1, 10.7, 9.6], "range_without_RPBE": [0.1, 0.5, 0.9]}}}, "in_rev-vdW-DF2": {"apart": {"cyclo[CH2CH2CH2CH2CH2]*": "no bond to the slab", "cyclo[CH2CH2CH2CH2CH]*": "C to 2 Rh; H to 1 Rh (×2); C to 1 Rh", "H*": "H to 2 Rh"}, "along_the_path": {"before": {"eV_against_the_top_on_the_structures_mesh": -0.34, "parting_C7–H8_Å": 1.1, "bonded": "no bond to the slab"}, "top": {"eV_against_the_top_on_the_structures_mesh": 0.0, "parting_C7–H8_Å": 1.43, "bonded": "C to 1 Rh (×2); H to 1 Rh; H to 2 Rh"}, "after": {"eV_against_the_top_on_the_structures_mesh": -0.29, "parting_C7–H8_Å": 2.26, "bonded": "C to 1 Rh (×2); H to 1 Rh; H to 2 Rh"}}, "at_the_top": {"bonds_to_the_slab_Å": {"C4–Rh(s)": [2.37], "H6–Rh(s)": [1.87], "C7–Rh(s)": [2.22], "H8–Rh(s)": [1.75, 1.97]}, "own_bonds_Å": {"C1–C4": 1.54, "C4–H6": 1.18, "C4–C7": 1.53, "C7–C10": 1.53, "C1–C13": 1.53, "C10–C13": 1.53}, "bader_charge_e": 0.11, "bader_charges_e": {"C1": 0.05, "C4": -0.03, "C7": -0.11, "C10": 0.04, "C13": 0.03}, "work_function_eV": {"clean": 5.15, "with_it": 4.12}, "d_band_centre_of_the_bonded_atoms_when_clean_eV": -1.73, "largest_move_of_a_slab_atom_Å": 0.15, "wavenumbers_cm-1": "634i 50 62 86 137 193 242 300 441 540 617 655 764 829 851 871 896 904 985 1014 1036 1081 1132 1144 1174 1200 1212 1232 1263 1280 1296 1387 1410 1435 1466 1500 2179 2642 2909 2937 2946 2989 3001 3002 3010", "structure_Å": "C1 0.00 0.00 3.42; H2 -1.00 -0.44 3.46; H3 0.41 -0.01 4.45; C4 0.97 -0.78 2.51; H5 1.53 -1.58 3.01; H6 0.30 -1.40 1.77; C7 1.90 0.26 1.88; H8 2.04 0.59 0.50; H9 2.97 0.03 1.99; C10 1.47 1.63 2.43; H11 1.60 2.45 1.71; H12 2.10 1.86 3.31; C13 0.02 1.43 2.88; H14 -0.33 2.18 3.59; H15 -0.66 1.51 1.99; Rh(s) 0.92 -0.71 0.14; Rh(s) 2.33 1.03 -1.40"}}, "notes": ["In RPBE the reactant lies above the free molecule at this structure, so that method's rates here mean little.", "No barrier was sought between the gas and its adsorbed state."], "run_times": ["a search for a fragment's poses with the learned potential PET-MAD (87 atoms): 767 s on 16 vCPUs (Intel Xeon).", "a search for a step's saddles with the learned potential PET-MAD (87 atoms): 633 s on 16 vCPUs (AMD EPYC).", "rev-vdW-DF2 search for a saddle and its ends in our DFT code, with the learned potential PET-MAD choosing the steps, 2 runs (87 atoms): 630 to 1,034 s each on 16 vCPUs (AMD EPYC, Intel Xeon).", "rev-vdW-DF2 relaxation of a slab in our DFT code (72 atoms): 34 s on 16 vCPUs (AMD EPYC).", "rev-vdW-DF2 single point on a slab in our DFT code, with a search for lower electronic states, 3 runs (72 to 87 atoms): 21 to 460 s each on 16 vCPUs (AMD EPYC).", "r²SCAN+rVV10 single point on a slab in our DFT code, with a search for lower electronic states, 2 runs (72 to 87 atoms): 139 to 219 s each on 16 vCPUs (AMD EPYC).", "optB88-vdW single point on a slab in our DFT code, with a search for lower electronic states, 2 runs (72 to 87 atoms): 38 to 250 s each on 16 vCPUs (AMD EPYC, Intel Xeon).", "RPBE single point on a slab in our DFT code, with a search for lower electronic states, 2 runs (72 to 87 atoms): 29 to 56 s each on 16 vCPUs (AMD EPYC).", "searches for saddles and their ends with a learned potential, and not DFT (87 atoms): 26 s on one shared H100.", "rev-vdW-DF2 force constants of an adsorbate by finite differences in our DFT code, 3 runs (87 atoms): 532 to 973 s each on 16 vCPUs (AMD EPYC, Intel Xeon)."]}